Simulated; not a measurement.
{"formula": "Ra2YCr3O8", "space_group": "P4/mmm", "property": "plasma frequency and Fermi velocity", "method": {"name": "r²SCAN+U (U = 1 eV on Cr)", "program": "The DFT code and BoltzTraP2 26.3.1", "known_error": "In our tests on 28 metals, its plasma frequencies missed the measured ones by 13% in the median and were mostly too high, most of all in the magnets Fe and FeSn, at 1.7 and 2.6 times the measured."}, "notes": ["BoltzTraP2 interpolated the bands from 300 irreducible k-points. The sums over the Fermi surface are at 300 K, without spin–orbit coupling. The plasma frequency is Drude's, unscreened. All electrons are taken to have one mean free path λ, which isn't calculated. Correlations that make electrons heavier are left out.", "These figures depend on the U, and this method can leave a real Mott insulator metallic.", "These are the figures of the magnetic order that is given, and can change much with that order.", "The remaining notes are on the crystal's structure and ground state.", "Nearly all the compounds of Ra from which the hull is built are copies of like elements' compounds, so a missing competing phase is likelier than usual.", "r²SCAN+U can choose the wrong magnetic order, or give one to a crystal that really has none."], "caution": "The crystal's structure or ground state is in some doubt; see the notes after the results.", "structure": {"cell": {"a": 3.959, "c": 11.635}, "sites": [["Ra", "2g", 0, 0, 0.3322], ["Y", "1a", 0, 0, 0], ["Cr", "1d", 0.5, 0.5, 0.5], ["Cr", "2h", 0.5, 0.5, 0.1574], ["O", "2e", 0, 0.5, 0.5], ["O", "2h", 0.5, 0.5, 0.3187], ["O", "4i", 0, 0.5, 0.12]], "relaxed_in": "r²SCAN+U (U = 1 eV on Cr)", "starting_structure": "a guess, made by putting other elements into another crystal's structure, with its cell estimated from like compounds, by learned potentials and a fit to DFT's volumes"}, "values": {"plasma_frequency_eV": 1.12, "rms_fermi_velocity_1e5_m_per_s": 2.34, "resistivity_times_mean_free_path_1e-16_ohm_m2": 107, "lowest_plasma_frequency_eV": 0.53, "highest_plasma_frequency_eV": 1.32, "resistivity_times_mean_free_path_along_best_axis_1e-16_ohm_m2": 75.0, "resistivity_times_mean_free_path_along_worst_axis_1e-16_ohm_m2": 732, "spin_polarisation_of_current_percent": 43}, "ground_state": {"method": "r²SCAN+U", "program": "dft", "energy_above_hull_meV_per_atom": 94, "magnetic_order": "ferrimagnetic"}, "notes_on_the_results": {"notes": ["The plasma frequency is 1.32 eV in the ab plane and 0.53 along c, with a root mean square of 1.12.", "The resistivity times λ is 75.0 × 10⁻¹⁶ Ω m² in the ab plane and 732 along c, with a harmonic mean of 107.", "The mean plasma frequency is 0.95 eV for the majority spin and 0.60 eV for the minority spin, which add in squares. In these sums the two spins have 0.03 and 0.09 states per eV and atom, with root-mean-square velocities of 4.07 and 1.43 × 10⁵ m/s. With one relaxation time, the current's spin polarisation is 43%, in favour of the majority spin.", "The remaining notes are on the crystal's structure and ground state.", "The crystal comes out as a metal with its U, which suits insulators: a U favours moments, and an order of charges or orbitals that would open a gap can be missed."]}, "run_times": {"this_property": ["r²SCAN+U single point with band energies, 5 runs (14 atoms, 600 k-points, spin-polarised): from 44 s (bands at 56 k-points) to 95 s (bands at 300 k-points) on 16 vCPUs (Intel Xeon), summing to 6.3 min.", "BoltzTraP2, band interpolation and Boltzmann transport, 3 runs (14 atoms, 5 bands): from 2 s (56 irreducible k-points) to 3 s (300 irreducible k-points) on 4 vCPUs (AMD EPYC), summing to 7 s.", "Together these used 1.7 vCPU-hours."]}}